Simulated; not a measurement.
{"formula": "HoIrSn", "space_group": "P-62m", "property": "optical response and colour of a metal", "method": {"name": "r²SCAN", "program": "our DFT code", "known_error": "In our tests on 21 metals, its reflectance near 633 nm missed the measured one by 4 percentage points in the median, but by 19 to 28 in copper, TiN and AuAl₂, and in an earlier test by 38 in VN."}, "notes": ["The spectrum is that of independent particles, without local fields or spin–orbit coupling. The free electrons' damping isn't calculated, but taken as 0.1 eV. The transitions between bands are smeared by 0.1 eV, and their lifetimes, which would smooth peaks and dips, are left out.", "A reflectance is a flat surface's at normal incidence, and the colour is that of its mirror reflection in daylight. They and ε are means over polarisations. The film is free-standing and has that mean ε, and the sunlight is AM1.5G. The sphere is far smaller than the wavelength, and a value for a range is a mean over photon energy. The dip is the lowest clear local minimum from 390 to 750 nm, and its place is only rough.", "The 4f electrons of Ho are held in the core, so every transition from or to them is missing.", "The lowest plasmon is taken as the first energy at which ε₁ rises through zero with an ε₂ under 2, or under 5 if that zero is sharp. The strongest peak of energy loss can lie far higher. Over 8 eV ε₁ often grazes zero, so the plasmon can be many eV wide, and another zero could have counted. Its energy hasn't been tested against measurement.", "The remaining notes are on the crystal's structure and ground state.", "Ho is calculated as trivalent, with its 4f electrons held in the core, so their moment and levels are left out. Its PAW file is pslibrary's, regenerated with an added f projector that was set by agreement with VASP.", "The ground state's values with spin–orbit coupling are our DFT code's without it, plus the changes that VASP finds in r²SCAN, since our DFT code can't add it with our PAW files that hold 4f electrons in the core."], "caution": "The crystal's structure or ground state is in some doubt; see the notes after the results.", "values": {"unscreened_plasma_energy_of_free_electrons_eV": 3.54, "least_unscreened_plasma_energy_over_polarisations_eV": 2.9, "polarisation_of_plasmon_and_onset": "along c", "lowest_plasmon_eV": 16.14, "interband_onset_eV": null, "reflectance_percent": {"450 nm": 48, "550 nm": 44, "633 nm": 41, "650 nm": 42}, "permittivity_at_633_nm": {"ε1": 6.6, "ε2": 13}, "dip_in_reflectance": {"wavelength_nm": 630, "reflectance_percent": 41}, "interband_ε2": {"0.5 eV": 61, "0.75 eV": 25, "1 eV": 15, "1.25 eV": 16, "1.5 eV": 15, "2 eV": 13, "3 eV": 17, "5 eV": 10}, "colour_CIELAB": {"L*": 72, "a*": 0, "b*": -5, "C*": 5}, "sunlight_absorbed_by_an_opaque_piece_percent": 50, "daylight_through_a_10_nm_film_percent": 29, "width_of_hyperbolic_range_eV": 0.0, "absorption_of_a_small_sphere_in_water_um2_per_um3": {"400 to 700 nm": 11, "700 to 1350 nm": 7.0}, "mean_interband_ε2_from_800_to_2500_nm": 23}, "structure": {"cell": {"a": 7.46, "c": 3.874}, "sites": [["Ho", "3f", 0.4052, 0, 0], ["Ir", "1a", 0, 0, 0], ["Ir", "2d", "1/3", "2/3", 0.5], ["Sn", "3g", 0.7388, 0, 0.5]], "relaxed_in": "r²SCAN", "starting_structure": "a calculated one from the Materials Project"}, "ground_state": {"method": "r²SCAN", "program": "our DFT code", "energy_above_hull_meV_per_atom": 0, "magnetic_order_without_4f_moments": "none"}, "notes_on_the_results": {"notes": ["The free electrons' plasma energy is 3.54 eV (2.9 across c and 4.6 along c). The plasmon is given for light polarised along c, where the crystal conducts best. That polarisation's ε₁ first rises through zero at 1.35 eV, but with an ε₂ of 15 that is too damped to count as a plasmon. The lowest zero that is sharp, or has little loss, is the plasmon at 16.14 eV.", "Up to 8 eV, the mean ε₂ of the transitions between bands has a local peak of 19 at 2.7 eV. For light polarised along c, the ε₂ of the transitions between bands is already over 1 at 0.3 eV, the lowest energy that is looked at, so no onset is given. A clear window, in which it stays under 1 just above the plasmon, is looked for only where the plasmon lies under 5 eV.", "At 633 nm, depending on the polarisation, it reflects 38% across c and 48% along c, a contrast of 10 points.", "The absorption of a small sphere of it in water has no strong, clear peak between 0.5 and 5 eV, but rises to 49 μm² per μm³ by 5 eV. The sphere's plasmon needs ε₁ near −3.5 and a small ε₂.", "From 3.09 eV to 3.86 eV, ε₁ is negative for one polarisation and positive for another, and that is the widest of several such stretches. But to count as hyperbolic it has to be larger in size than ε₂ in both, and no such range is 0.05 eV wide. Within that stretch it comes nearest at 3.54 eV, where ε is 2.9 + 16i across c and −2.1 + 12i along c.", "The remaining notes are on the crystal's structure and ground state.", "Learned potentials relaxed some other structures of this formula and put them higher, and DFT didn't calculate them, so one may still be lower."]}, "run_times": {"this_property": ["Our DFT code, r²SCAN single point with independent-particle optics (9 atoms, 396 k-points, 84 empty bands): 43 min on 4 vCPUs (AMD EPYC)."]}}